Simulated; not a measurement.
{"formula": "BaAu2In5", "space_group": "C2/m", "property": "electric field gradients and quadrupole couplings", "method": {"name": "r²SCAN", "program": "dft", "known_error": "These runs use's own PAW data, which differ from the ground state's."}, "notes": ["The gradients are for atoms at rest. Vzz is the tensor's principal value of largest size. A coupling is the size of eQVzz/h, for the isotope's tabulated quadrupole moment Q (Stone, IAEA, INDC(NDS)-0833, 2021). A site's number counts its element's sites in the structure's order.", "Spin–orbit coupling is left out, which can move the gradients at and beside Au and In. In our tests it moved some heavy elements' by next to nothing, and Bi's in Bi₂Se₃ by over half.", "At Ba, In1 and In2, a coarser mesh of k-points may change the gradient by up to a quarter, or by 0.04 × 10²¹ V/m² where it is small."], "structure": {"cell": {"a": 11.906, "b": 8.133, "c": 4.567, "beta": 111.76}, "sites": [["Ba", "2a", 0, 0, 0], ["Au", "4i", 0.25, 0, 0.738], ["In", "2b", 0, 0.5, 0], ["In", "8j", 0.1477, 0.309, 0.6533]], "relaxed_in": "r²SCAN", "starting_structure": "a calculated one from the Alexandria database"}, "values": {"sites": {"Ba": {"Vzz_1e21_V_per_m2": 7.33, "asymmetry": 0.12, "isotope": "137Ba", "quadrupole_coupling_size_MHz": 41.8, "highest_NQR_line_MHz": 21.0}, "Au": {"Vzz_1e21_V_per_m2": 5.77, "asymmetry": 0.8, "Vzz_axis": "at 85° to its shortest bond (to In)", "isotope": "197Au", "quadrupole_coupling_size_MHz": 76.3, "highest_NQR_line_MHz": 42.0}, "In1": {"Vzz_1e21_V_per_m2": -11.0, "asymmetry": 0.3, "isotope": "115In", "quadrupole_coupling_size_MHz": 205, "highest_NQR_line_MHz": 33.8}, "In2": {"Vzz_1e21_V_per_m2": -8.29, "asymmetry": 0.27, "isotope": "115In", "quadrupole_coupling_size_MHz": 155, "highest_NQR_line_MHz": 25.6}}}, "ground_state": {"method": "r²SCAN", "program": "dft", "energy_above_hull_meV_per_atom": 31, "magnetic_order": "none"}, "notes_on_the_results": {"notes": ["By Löwdin's projections in the DFT code, Au's d orbitals hold 9.62 electrons, and dxy + dx²−y² − (dxz + dyz)/2 − dz² is −0.01, with z along the axis of Vzz. These counts move charge from anions to cations, so they compare only between sites with like neighbours, and to about 0.03 electron. A positive imbalance makes Vzz more positive, but uneven p orbitals, which aren't counted, often outweigh it.", "The gradient at Au is less sure than the known error says. Those of linear gold(I) were 11 to 38% too small, and those of square-planar gold(III) up to 1.9 mm/s off, most of all where the measured one is near zero."]}, "run_times": {"this_property": ["r²SCAN single point with electric field gradients (8 atoms, 2,160 k-points): 53 s on 16 vCPUs (Intel Xeon).", "r²SCAN single point with electric field gradients on a coarser k-mesh as a check (8 atoms, 972 k-points): 2.0 min on 4 vCPUs (Intel Xeon).", "r²SCAN single point (8 atoms, 480 k-points): 43 s on 16 vCPUs (AMD EPYC).", "Together these used 34 vCPU-minutes."]}}